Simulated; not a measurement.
{"formula": "BaSn2O3", "space_group": "Imma", "property": "band gap", "method": {"name": "HSE06, without phonons or spin–orbit coupling, but for the values that name the coupling", "program": "dft", "known_error": "In our tests on 31 oxides and halides of Zn, Cd, Ga, In, Ge, Sn or Sb, HSE06's gap was nearly always narrower than the measured one, by 0.55 eV on average."}, "notes": ["HSE06's band edges were sought on its k-mesh, at points where the ground state's bands lie at or near their edges, and where its own levels pointed to a narrower gap. So a place that symmetry doesn't fix is usually taken from those bands, and is only rough.", "The change that spin–orbit coupling makes to the gap is from HSE06 made self-consistent with it.", "Coordinates of k are in the reciprocal axes of the conventional cell."], "caution": "The crystal's structure or ground state is in some doubt; see the notes after the results.", "values": {"band_gap_eV": 1.27, "gap_type": "indirect", "valence_top_at": "near k = (0, 0, 0.42)", "conduction_bottom_at": "Γ", "least_direct_gap_eV": 1.45, "least_direct_gap_at": "Γ", "band_gap_with_spin_orbit_eV": 1.28, "least_direct_gap_with_spin_orbit_eV": 1.45}, "structure": {"cell": {"a": 6.203, "b": 8.119, "c": 10.253}, "sites": [["Ba", "4e", 0, 0.25, 0.0459], ["Sn", "8h", 0, 0.0013, 0.6543], ["O", "4e", 0, 0.25, 0.3143], ["O", "8f", 0.2789, 0, 0]], "relaxed_in": "r²SCAN", "starting_structure": "a calculated one from the Open Quantum Materials Database"}, "ground_state": {"method": "r²SCAN", "program": "dft", "energy_above_hull_meV_per_atom": 98, "band_gap_eV": 0.93, "band_gap_with_spin_orbit_eV": 0.93, "magnetic_order": "none"}, "notes_on_the_results": {"notes": ["At their nearest, the two edges' k-points lie 0.26 Å⁻¹ apart.", "The remaining notes are on the crystal's structure and ground state.", "Another structure of this formula, one from OQMD in space group C2/c, lies 15 meV per atom below the crystal."]}, "run_times": {"this_property": ["HSE06 single point with band energies, 2 runs (12 atoms): 12 s (16 k-points, bands at 1 k-point) and 27 s (75 k-points, bands at 3 k-points) on 16 vCPUs (AMD EPYC).", "HSE06+SOC single point with band energies (12 atoms, 16 k-points, bands at 1 k-point): 56 s on 16 vCPUs (AMD EPYC).", "Together these used 25 vCPU-minutes."]}}